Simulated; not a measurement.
{"formula": "Sc2AlB2", "space_group": "Cmmm", "property": "orbital make-up of the electronic states", "method": {"name": "r²SCAN, with Löwdin's projections of the states", "program": "our DFT code", "known_error": "In our tests on 61 crystals, our DFT code and VASP agreed within 0.05 eV on a centre and 1 point on a share nine times in ten, but another choice of orbitals often changes a share by 10 to 60% of itself, and typically moves a centre by 0.1 eV, or by 0.3 for an early metal's d and 0.7 for a metal's p."}, "notes": ["Our DFT code projects the states on free atoms' orbitals, made orthogonal by Löwdin's method, and our own script averages over energy, so counts and shares are approximate.", "A shell's centre is the mean energy of the middle 80% of its filled states, over all its element's atoms, and its marks are the means around their 10% and 90% points. Its count includes its share of the bonds, so a formally empty shell has one too.", "Energies are from the Fermi level, and states are counted down to −17 eV. A shell may have gaps between its marks, so its centre is a mean and needn't be a level. Weight in a distant band can pull a mark far out, and the centre too.", "Densities of states are of both spins, and are converged to about 5%, except beside narrow peaks and in dips. Those at the Fermi level are averaged over about 0.1 eV, so beside a steep edge they take in its tail.", "The rest of the states lies in shells that aren't named, such as most elements' outer s, or in no orbital, as between the atoms. Most metals' empty p shells aren't projected on, so their neighbours' counts and shares take in part of that weight.", "The d shell of Sc is wide enough to take in part of the neighbours' states, so its weight in the filled states and at the Fermi level can be too high."], "structure": {"cell": {"a": 3.178, "b": 11.742, "c": 3.612}, "sites": [["Sc", "4i", 0, 0.1399, 0], ["Al", "2c", 0.5, 0, 0.5], ["B", "4j", 0, 0.2851, 0.5]], "relaxed_in": "r²SCAN", "starting_structure": "a calculated one from the Open Quantum Materials Database"}, "values": {"filled_shells": {"Sc 3d": {"electrons_per_atom": 1.9, "centre_eV": -2.09, "lower_mark_eV": -6.3, "upper_mark_eV": -0.4}, "Al 3p": {"electrons_per_atom": 2.3, "centre_eV": -2.56, "lower_mark_eV": -6.4, "upper_mark_eV": -0.8}, "B 2p": {"electrons_per_atom": 2.6, "centre_eV": -3.37, "lower_mark_eV": -7.5, "upper_mark_eV": -1.0}}, "states_at_the_fermi_level_per_eV_per_atom": 0.26, "mean_states_per_eV_per_atom_in_ranges_from_the_fermi_level": {"−1.5 to 0 eV": 0.45, "−0.3 to 0 eV": 0.31, "0 to 0.3 eV": 0.23, "0 to 1.5 eV": 0.31}, "shares_at_the_fermi_level_percent": {"Sc 3d": 63, "B 2p": 20, "Al 3p": 11, "the rest": 5}, "states_at_the_fermi_level_per_eV_per_atom_of_its_element": {"Sc 3d": 0.42, "Al 3p": 0.15, "B 2p": 0.13}}, "ground_state": {"method": "r²SCAN", "program": "our DFT code", "energy_above_hull_meV_per_atom": 42, "magnetic_order": "none"}, "notes_on_the_results": {"notes": ["Within 1.5 eV of the Fermi level the density of states, per eV and atom and averaged over about 0.1 eV, is highest (0.55) at the lower end of that range. Within 1.5 eV of the Fermi level it is lowest (0.22) at +0.15 eV."]}, "run_times": {"this_property": ["Our DFT code, r²SCAN single point with density of states (5 atoms, 1,440 k-points, 7,938-point k-mesh for the density of states): 14 s on 16 vCPUs (AMD EPYC)."]}}